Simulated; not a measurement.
{"formula": "Na6VBr8", "space_group": "Fm-3m", "property": "effective masses", "method": {"name": "r²SCAN+U+rVV10 without spin–orbit coupling or phonons, as the bare bands' conductivity masses, averaged over each edge's carriers at 300 K", "program": "The DFT code and BoltzTraP2 26.3.1"}, "notes": ["The distance to the next band is the least at one k-point, among the states within 0.1 eV of the edge.", "A density-of-states mass is that of one band with both spins which would hold as many carriers.", "Spin–orbit coupling splits a degenerate valence top, and in our tests on nine cubic crystals made the holes' density-of-states mass 1.8 times lighter.", "The moments are held in their order, which a real crystal may have lost at 300 K. Another order, even of nearly the same energy, can halve or double a heavy mass.", "These masses can depend strongly on the U, and with the same U two codes differed by a quarter in one of our tests. Real carriers in such a crystal may hop as small polarons, which are left out.", "The remaining notes are on the crystal's structure and ground state.", "In our tests on five chlorides and bromides, the gap in r²SCAN with a U was up to 1.5 eV too narrow.", "r²SCAN+U+rVV10 can choose the wrong magnetic order, or give one to a crystal that really has none."], "caution": "Some of these results are doubtful; see the notes after them.", "structure": {"cell": {"a": 11.692}, "sites": [["Na", "24d", 0, 0.25, 0.25], ["V", "4a", 0, 0, 0], ["Br", "8c", 0.25, 0.25, 0.25], ["Br", "24e", 0.2301, 0, 0]], "relaxed_in": "r²SCAN+U+rVV10 (U = 1 eV on V)", "starting_structure": "a calculated one, made by putting other elements into a structure from the Materials Project or the Crystallography Open Database and relaxing it with the learned potential PET-OMat"}, "values": {"electron_mass_mₑ": 1.7, "electron_density_of_states_mass_mₑ": 2.0, "effective_density_of_conduction_states_at_300_K_per_cm3": 7.2e+19, "conduction_bottom_at": "X", "distance_to_the_next_conduction_band_of_its_spin_eV": 0.22, "distance_to_the_conduction_bottom_of_the_other_spin_eV": 0.47, "hole_mass_mₑ": 19, "hole_density_of_states_mass_mₑ": 16, "effective_density_of_valence_states_at_300_K_per_cm3": 1.7e+21, "valence_top_at": "X", "distance_to_the_next_valence_band_of_its_spin_eV": 0.0, "distance_to_the_valence_top_of_the_other_spin_eV": 1.63}, "ground_state": {"method": "r²SCAN+U+rVV10", "program": "dft", "energy_above_hull_meV_per_atom": 8, "magnetic_order": "ferromagnetic", "kind_of_order_is_decided_in_this_method": false}, "notes_on_the_results": {"notes": ["Two bands of one spin meet at the valence top, to within 5 meV.", "HSE06 puts the conduction bottom at Γ, so the electrons' masses may differ from these.", "The remaining notes are on the crystal's structure and ground state.", "The magnetic order is undecided, since the lowest states are too close to rank with confidence. The spins lie 8.3 Å or more apart and hardly couple, so they would be paramagnetic at all but the lowest temperatures.", "The gap depends on the order: in r²SCAN+U+rVV10 and on the same k-points, another state, with opposed spins and no net moment, has a gap that is 0.08 eV wider."], "on_the_method": {"known_error": "We have no test on magnets or on bands as narrow as its holes', whose masses depend strongly on the functional and the U, and whose real carriers often hop as small polarons."}}, "run_times": {"this_property": ["r²SCAN+U+rVV10 single point with band energies, 6 runs (15 atoms, 128 k-points, spin-polarised): from 9 s (bands at 10 k-points) to 85 s (bands at 320 k-points) on 16 vCPUs, summing to 3.5 min.", "BoltzTraP2, band interpolation and Boltzmann transport (15 atoms, 7 bands, 87 irreducible k-points): 3 s on 4 vCPUs (Intel Xeon).", "Together these used 57 vCPU-minutes."]}}